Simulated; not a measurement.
{"formula": "Cu2HgSiSe4", "space_group": "Pmn2_1", "property": "point defect", "of": {"defect": "Cu on Si's site"}, "method": {"name": "HSE06 supercell at one k-point, with the atoms held where r²SCAN left them after a search in PBEsol, and corrected for its size", "program": "VASP 6.6.1, with our DFT code for the band gap and the permittivities, and pydefect 0.10.1 for the correction", "known_error": "This sort of defect wasn't checked systematically, but donors' levels deeper than 0.1 eV were 0.3 eV from measured ones on average, and anion vacancies' 0.5 eV."}, "notes": ["Charges from +1 to −3 were calculated, in a supercell of 48 atoms whose images lie 9.5 Å apart. There, at one mean-value k-point, away from Γ, VASP relaxed 13 defect structures with PBEsol, and then, with r²SCAN, the best at each charge that the defect held. A relaxation stops, often at its first step in the second functional, once it is predicted to gain under 4 meV more in the first or 8 meV in the second, and that gain is counted. One that runs out of steps may have up to 50 meV left. The size correction (after Kumagai and Oba) uses a static permittivity of 11.8 to 17.4 by axis, from our DFT code's perturbation theory with r²SCAN. That functional gives this crystal a direct gap of only 0.30 eV, so the permittivity is a rough one, from a coarse k-mesh that avoids the points of high symmetry.", "Only the nearest neighbours are listed, so longer bonds may be left out.", "The remaining notes are on the crystal's structure and ground state.", "The ground state's two gaps alone don't show whether spin–orbit coupling has inverted the bands.", "r²SCAN puts Cu's and Ag's filled d levels too high, so such a compound's gap is typically 0.6 to 1.1 eV too narrow, and can close."], "caution": "Some of these results are doubtful; see the notes after them.", "structure": {"cell": {"a": 8.035, "b": 6.81, "c": 6.589}, "sites": [["Cu", "4b", 0.2517, 0.1738, 0], ["Hg", "2a", 0, 0.6493, 0.002], ["Si", "2a", 0, 0.3214, 0.4939], ["Se", "2a", 0, 0.2886, 0.8426], ["Se", "2a", 0, 0.6492, 0.4066], ["Se", "4b", 0.2268, 0.1574, 0.3642]], "relaxed_in": "r²SCAN", "starting_structure": "a calculated one from the Materials Project"}, "values": {"host_band_gap_eV": 1.05, "further_charges_may_be_stable": true}, "ground_state": {"method": "r²SCAN", "program": "our DFT code", "energy_above_hull_meV_per_atom": 0, "magnetic_order": "none"}, "notes_on_the_results": {"notes": ["VASP then ran HSE06 on five of the defect's structures and on the perfect cell, with the atoms held. Those are the states that were stable in r²SCAN or might become so, and the hybrid hasn't tested any other charge. The valence-band top is the perfect cell's highest level, moved by r²SCAN's step from its k-point to the true top, and the gap of 1.0 eV is HSE06's by our DFT code. These values leave out spin–orbit coupling, which narrows the ground state's gap by 0.02 eV.", "A carrier is widely spread in the hybrid. In so small a cell its exchange with itself and the size correction then make its level too deep, so that isn't settled.", "A charge of +1 isn't counted, since its last carriers are probably the band's own, which only so small a cell holds near the defect.", "As the Fermi level rises through the gap, the defect's charge seems to go from +1 to 0, then −1, then −2. (+1/0) isn't settled, and came out 0.06 eV above the valence-band top and 0.98 eV below the conduction-band bottom. (0/−1) lies 0.41 eV above the valence-band top and 0.63 eV below the conduction-band bottom. (−1/−2) lies 0.61 eV above the valence-band top and 0.44 eV below the conduction-band bottom.", "Counting from the valence-band top, the study from r²SCAN's energies, in the same gap, has (0/−1) at 0.75 eV; (−1/−2) at 0.97 eV. Not all of that study's levels are settled.", "At a charge of −2, with one unpaired electron and 46% of the atoms' spin on one Cu and one Se, it has 4 Se at 2.34 to 2.39 Å, where Si had 4 Se at 2.30 Å. At a charge of −1, it has 4 Se at 2.33 to 2.38 Å, where Si had 4 Se at 2.30 Å. At a charge of 0, with one unpaired electron and 57% of the atoms' spin on three Cu and three Se, it has 4 Se at 2.36 Å, where Si had 4 Se at 2.30 Å. At a charge of +1, it has 4 Se at 2.33 to 2.37 Å, where Si had 4 Se at 2.30 Å.", "At a charge of +1 a carrier has a wide orbital, which in so small a cell gains up to 0.12 eV too much by exchange with itself, so it may be bound that much less.", "Where Cu has a partly filled d or f shell, its levels are less sure, since its structures and spins are r²SCAN's, and a hybrid too can misplace such a shell. Not every starting structure settled in the search for a distortion that traps a hole at a charge of −1, so a lower state at a charge of 0 may have been missed.", "The closed shell at a charge of −3 didn't come out stable, but may be, since in r²SCAN the size correction and the valence-band top's move to HSE06's come to over two thirds of its level's height.", "The charge −1 is stable by only 0.10 eV, which is within this method's error, so it may not be stable at all."]}, "run_times": {"this_property": ["Our DFT code, HSE06 single point with band energies (16 atoms, 54 k-points, bands at 1 k-point): 3.5 min on 16 vCPUs (AMD EPYC).", "Our DFT code, r²SCAN single point with band energies (16 atoms, 54 k-points, bands at 4 k-points): 27 s on 4 vCPUs (AMD EPYC).", "Our DFT code, r²SCAN DFPT permittivity and Born charges with their ground state (16 atoms, 36 k-points): 6.0 min on 16 vCPUs (AMD EPYC).", "Our DFT code, r²SCAN DFPT Γ-point phonons with their ground state (16 atoms, 36 k-points): 62 min on 16 vCPUs (AMD EPYC).", "pydefect, finite-size charge corrections, 18 runs: 2 s each on 4 vCPUs, summing to 36 s.", "Its runs, timed or not, include those on the perfect crystal, and the semilocal search for the defect's structures."]}}